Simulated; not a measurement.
{"formula": "CuAl", "space_group": "C2/m", "property": "shifts of the vibrations at Γ with pressure", "method": {"name": "harmonic modes at Γ, from force constants by perturbation theory in r²SCAN, in cells with 2% less and more volume, with the shape and atoms relaxed", "program": "The DFT code, with our own scripts for the modes and their slopes", "known_error": "In our only test on a metal, Sb, the slope was nearly twice the measured one, while in 14 insulators without moments, half of 62 measured slopes, all under 10 cm⁻¹ per GPa, were met within 0.4."}, "notes": ["A Grüneisen parameter is −d ln ν/d ln V, and a slope is that times the frequency over the bulk modulus, both at zero pressure and 0 K.", "In our tests, two codes' Grüneisen parameters differed by up to 0.15 for lines above 170 cm⁻¹, and mostly by up to 0.4 for those from 90 to 150, and none under 90 was compared. For a line near 90 cm⁻¹ that pressure softens fast, they were −5.9 and −4.4.", "In our tests on 20 non-magnetic metals in r²SCAN, 1.5 times the k-points along each axis changed the highest line's Grüneisen parameter by 3% or less in 18, and by 10 and 14% in the other two.", "The cell's angles change too, so the axes' changes needn't add up to the volume's.", "The k-points can move a metal's low modes far: in our tests a denser mesh raised one by half in one metal, and made a large imaginary one real in another.", "The remaining notes are on the crystal's structure and ground state.", "A crystal with this formula and space group has been made, but this one began from another, predicted structure, and needn't have the same arrangement of atoms."], "caution": "Some of these results are doubtful; see the notes after them.", "structure": {"cell": {"a": 9.453, "b": 2.748, "c": 4.421, "beta": 114.21}, "sites": [["Cu", "4i", 0.1305, 0, 0.3019], ["Al", "4i", 0.382, 0, 0.1982]], "relaxed_in": "r²SCAN", "starting_structure": "a calculated one from the Alexandria database"}, "values": {"highest_mode_slope_cm-1_per_GPa": 5.1, "highest_mode_gruneisen_parameter": 1.74, "least_gruneisen_parameter_of_modes_from_50_cm-1": 1.74, "modes": [{"frequency_cm-1": 128, "symmetry": "Ag", "allowed_in": "Raman", "gruneisen_parameter": 1.9, "slope_cm-1_per_GPa": 1.8, "kinetic_energy_and_motion": "Cu 80%, Al 20%"}, {"frequency_cm-1": 144, "symmetry": "Bg", "allowed_in": "Raman", "gruneisen_parameter": 2.0, "slope_cm-1_per_GPa": 2.2, "kinetic_energy_and_motion": "Cu 98%"}, {"frequency_cm-1": 158, "symmetry": "Ag", "allowed_in": "Raman", "gruneisen_parameter": 2.1, "slope_cm-1_per_GPa": 2.5, "kinetic_energy_and_motion": "Cu 93%"}, {"frequency_cm-1": 202, "symmetry": "Au", "allowed_in": "infrared", "gruneisen_parameter": 1.88, "slope_cm-1_per_GPa": 2.9, "kinetic_energy_and_motion": "Al 70%, Cu 30%"}, {"frequency_cm-1": 208, "symmetry": "Bu", "allowed_in": "infrared", "gruneisen_parameter": 1.89, "slope_cm-1_per_GPa": 3.0, "kinetic_energy_and_motion": "Al 70%, Cu 30%"}, {"frequency_cm-1": 220, "symmetry": "Bg", "allowed_in": "Raman", "gruneisen_parameter": 1.75, "slope_cm-1_per_GPa": 2.9, "kinetic_energy_and_motion": "Al 98%"}, {"frequency_cm-1": 291, "symmetry": "Ag", "allowed_in": "Raman", "gruneisen_parameter": 2.02, "slope_cm-1_per_GPa": 4.5, "kinetic_energy_and_motion": "Al 76%, Cu 24%"}, {"frequency_cm-1": 292, "symmetry": "Bu", "allowed_in": "infrared", "gruneisen_parameter": 2.06, "slope_cm-1_per_GPa": 4.6, "kinetic_energy_and_motion": "Al 70%, Cu 30%"}, {"frequency_cm-1": 386, "symmetry": "Ag", "allowed_in": "Raman", "gruneisen_parameter": 1.74, "slope_cm-1_per_GPa": 5.1, "kinetic_energy_and_motion": "Al 97%"}], "bulk_modulus_GPa": 131, "percent_change_of_axes_for_1_percent_of_volume": {"a": 0.35, "b": 0.33, "c": 0.31}}, "ground_state": {"method": "r²SCAN", "program": "dft", "energy_above_hull_meV_per_atom": 66, "magnetic_order": "none"}, "notes_on_the_results": {"notes": ["If it's really a metal, free electrons largely hide the infrared lines.", "A separate calculation of its harmonic spectrum, by frozen waves, found no imaginary mode at its own wavevectors.", "The remaining notes are on the crystal's structure and ground state.", "The crystal lies 66 meV per atom above another structure of this formula, a measured one (COD 9017528) in space group C2/m too but with its atoms arranged differently."]}, "run_times": {"this_property": ["r²SCAN relaxation in a fixed cell, 9 runs (4 atoms, 4,096 k-points): from 12 s (1 step) to 25 s (3 steps) on 16 vCPUs (Intel Xeon), summing to 2.8 min.", "r²SCAN DFPT Γ-point phonons with their ground state, 3 runs (4 atoms, 4,096 k-points): 7.5 to 10 min each on 16 vCPUs (Intel Xeon), summing to 27 min.", "Together these used 7.8 vCPU-hours."]}}